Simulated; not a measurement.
{"formula": "BiInO3", "space_group": "R3c", "property": "Pockels effect", "method": {"name": "r²SCAN perturbation theory for χ⁽²⁾, the Raman tensors, the Born charges and the vibrations at Γ, in a clamped cell at 0 K and at low optical frequency", "program": "The DFT code, with our own scripts for combining those by Veithen, Gonze and Ghosez's formula", "known_error": "In our tests on ten bulk crystals with gaps over 1.5 eV in r²SCAN, a main entry was typically 16% from the measured one and 0.6 to 1.3 times it, but three or four times off against films of AlN and GaN, and other entries were rougher."}, "notes": ["r is in Voigt's notation, with x along a and z along c. Symmetry gives the entries that aren't listed, and all change sign in the inverted crystal.", "Each largest value is over all polarisations of the light and directions of the field. The field's sense, which isn't given, is the one that makes r positive, and its parts' signs follow that.", "A field E changes the refractive index n by −n³rE/2.", "Where a cation has a lone pair, as Pb, Bi and Sn can, r²SCAN can greatly overstate the polar distortion, as it did in PbTiO₃ and Sn₂P₂S₆.", "The tests that give the known error had no compound of Bi.", "The values leave out spin–orbit coupling.", "The remaining notes are on the crystal's structure and ground state.", "With spin–orbit coupling a gap in r²SCAN is usually too narrow, so it needn't be nearer the real one than the gap without."], "values": {"largest_r_pm_per_V": 16.7, "largest_n3r_pm_per_V": 205, "largest_n3r_over_the_permittivity_along_the_field_pm_per_V": 7.36, "of_the_largest_r": {"light_polarised": "at θ = 53° from z and φ = −30° from x", "field": "at θ = 53° from z and φ = −30° from x", "electrons_part_pm_per_V": 1.43, "ions_part_pm_per_V": 15.3, "clamped_permittivity_along_the_field": 31.0, "vibrations_that_give_most": [{"frequency_cm-1": 79, "part_pm_per_V": 4.91, "kinetic_energy": "83% on Bi and 10% on In"}, {"frequency_cm-1": 239, "part_pm_per_V": 2.87, "kinetic_energy": "70% on O and 30% on In"}, {"frequency_cm-1": 141, "part_pm_per_V": 2.32, "kinetic_energy": "48% on In, 38% on Bi and 14% on O"}]}, "of_the_largest_n3r_over_the_permittivity": {"light_polarised": "at θ = 58° from z and φ = −30° from x", "field": "at θ = 28° from z and φ = −30° from x", "refractive_index": 2.312, "r_pm_per_V": 15.1, "electrons_part_pm_per_V": 1.3, "ions_part_pm_per_V": 13.8, "clamped_permittivity_along_the_field": 25.4, "vibrations_that_give_most": [{"frequency_cm-1": 141, "part_pm_per_V": 3.43, "kinetic_energy": "48% on In, 38% on Bi and 14% on O"}, {"frequency_cm-1": 221, "part_pm_per_V": 3.01, "kinetic_energy": "85% on O and 14% on In"}]}, "r_pm_per_V": {"r13": 10.3, "r51": 10.2, "r33": 9.64, "r22": 5.45}, "electrons_parts_pm_per_V": {"r13": 0.92, "r51": 0.99, "r33": 0.77, "r22": 0.3}, "ions_parts_pm_per_V": {"r13": 9.37, "r51": 9.26, "r33": 8.86, "r22": 5.15}, "refractive_indices_for_light_polarised": {"across c": 2.335, "along c": 2.256}}, "structure": {"cell": {"a": 5.862, "c": 14.612}, "sites": [["Bi", "6a", 0, 0, 0], ["In", "6a", 0, 0, 0.2165], ["O", "18b", 0.0931, 0.3679, 0.2753]], "relaxed_in": "r²SCAN", "starting_structure": "a calculated one from the Alexandria database"}, "ground_state": {"method": "r²SCAN", "program": "dft", "energy_above_hull_meV_per_atom": 31, "magnetic_order": "none"}, "notes_on_the_results": {"notes": ["The electrons' response keeps r²SCAN's own gap, which is about 3.8 eV on its k-mesh, though a mesh can miss the band edges. The cell is clamped, as above its acoustic resonances, so the part that a piezoelectric strain adds is left out.", "The product n³r is largest for about the same light and field as r.", "The remaining notes are on the crystal's structure and ground state.", "Without spin–orbit coupling, a wide gap in r²SCAN of an oxide of Bi is typically within about 10% of the measured edge of absorption."]}, "run_times": {"this_property": ["r²SCAN DFPT Raman tensors and χ⁽²⁾ with their ground state (10 atoms, 3×3×3 k-mesh, 5×5×5 k-mesh for the density and further k-points of its own for the field's response): 30 s on 16 vCPUs (AMD EPYC).", "r²SCAN DFPT Γ-point phonons, permittivity and Born charges with their ground state (10 atoms, 4×4×4 k-mesh, further k-points of its own for the field's response): 20 s on 16 vCPUs (AMD EPYC).", "Together these used 13 vCPU-minutes."]}}